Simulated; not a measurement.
{"formula": "SnP7", "space_group": "P2_1/c", "property": "spin–orbit splittings at the band edges", "method": {"name": "r²SCAN with spin–orbit coupling", "program": "dft", "known_error": "In our tests on 11 semiconductors with no atom heavier than tellurium, r²SCAN's split-off energies were typically 5% under the measured ones (in Carrier and Wei, arXiv:cond-mat/0403409), while its gaps are usually too narrow, and its spin splittings have had only one test against measurement (Sakano et al., arXiv:1205.3005)."}, "notes": ["The bands, and so the gap, were made self-consistent with spin–orbit coupling, with no atom moved.", "The crystal has an inversion, which with time reversal keeps every level twofold, so no band's spins are split.", "Coordinates of k are in the reciprocal axes of the conventional cell."], "structure": {"cell": {"a": 9.748, "b": 6.763, "c": 12.734, "beta": 122.23}, "sites": [["Sn", "4e", 0.1815, 0.031, 0.4214], ["P", "4e", 0.0414, 0.0901, 0.8202], ["P", "4e", 0.0532, 0.0876, 0.0866], ["P", "4e", 0.2673, 0.5813, 0.4038], ["P", "4e", 0.2932, 0.5581, 0.6882], ["P", "4e", 0.3619, 0.0701, 0.801], ["P", "4e", 0.3988, 0.0803, 0.0878], ["P", "4e", 0.4052, 0.1147, 0.3617]], "relaxed_in": "r²SCAN", "starting_structure": "a guess, made by putting other elements into another crystal's structure, and relaxing or resizing it with learned potentials"}, "values": {"r²SCAN_gap_without_the_coupling_eV": 0.71, "r²SCAN_gap_with_the_coupling_eV": 0.71, "valence_top_at": "zone-boundary point k = (0.5, 0, 0)", "conduction_bottom_at": "near k = (0, 0.31, 0)", "valence_spin_splitting_meV": 0, "valence_spin_splitting_coefficient_α_eV_Å": 0, "conduction_spin_splitting_meV": 0, "conduction_spin_splitting_coefficient_α_eV_Å": 0}, "ground_state": {"method": "r²SCAN", "program": "dft", "energy_above_hull_meV_per_atom": 27, "magnetic_order": "none"}, "notes_on_the_results": {"notes": ["Without the coupling, neither edge is a threefold level that lies clear of the other bands, so no split-off energy is given.", "The remaining notes are on the crystal's structure and ground state.", "At its size, the gap in r²SCAN is typically 20 to 40% too narrow, by our tests, and can be under half the real one."]}, "run_times": {"this_property": ["r²SCAN+SOC single point with band energies (32 atoms, 24 k-points, with a search for the band edges over many further k-points): 42 s on 16 vCPUs (AMD EPYC)."]}}